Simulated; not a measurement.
{"formula": "Gd3NbO7", "space_group": "P-1", "property": "Mössbauer parameters", "of": {"nucleus": "155Gd"}, "method": {"name": "r²SCAN", "program": "dft", "known_error": "In our tests its isomer shifts missed 17 measured ones by 0.02 mm/s on average, of a range of 0.7."}, "notes": ["The parameters are for atoms at rest. Velocities are for the γ ray of 86.5 keV. The coupling is eQVzz, for the ground level's tabulated quadrupole moment Q of +1270 mb (Stone, IAEA, INDC(NDS)-0833, 2021). A site's number counts its element's sites in the structure's order.", "The isomer shift is against a source in SmPd₃, from the density at the nucleus by a straight line that is fitted to the measured shifts of 17 sites. Thirteen of those sites are in closely related silicides, and none is in an oxide. In our tests on three metals, Vzz was 0.4 to 1.6 times the measured one.", "Spin–orbit coupling is left out, which can move the gradients at and beside Gd. In our tests it moved some heavy elements' by next to nothing, and Bi's in Bi₂Se₃ by over half.", "The gradients are those of the magnetic state, whose order, uneven filling of the orbitals or slight distortion can give a site a gradient or an asymmetry that the structure's symmetry forbids.", "Where the asymmetry is near 1, the signs and Vzz's axis say little.", "The remaining notes are on the crystal's structure and ground state.", "In a wide-gap oxide of Ti, V, Nb, Ta, Mo or W, the gap in r²SCAN is typically 0 to 15% below the measured edge of absorption, by our tests.", "r²SCAN can choose the wrong magnetic order, or give one to a crystal that really has none."], "caution": "The crystal's structure or ground state is in some doubt; see the notes after the results.", "structure": {"cell": {"a": 6.41, "b": 6.522, "c": 7.625, "alpha": 73.17, "beta": 89.82, "gamma": 82.61}, "sites": [["Gd", "2i", 0.2613, 0.4645, 0.383], ["Gd", "2i", 0.2609, 0.4597, 0.8898], ["Gd", "2i", 0.4537, 0.9931, 0.7502], ["Nb", "1a", 0, 0, 0], ["Nb", "1b", 0, 0, 0.5], ["O", "2i", 0.0767, 0.6727, 0.1015], ["O", "2i", 0.0788, 0.6796, 0.5567], ["O", "2i", 0.0811, 0.9644, 0.7598], ["O", "2i", 0.2879, 0.0689, 0.0158], ["O", "2i", 0.2889, 0.0699, 0.4504], ["O", "2i", 0.4421, 0.3496, 0.6645], ["O", "2i", 0.4575, 0.3623, 0.1587]], "relaxed_in": "r²SCAN", "starting_structure": "a calculated one from the Alexandria database"}, "values": {"sites": {"Gd1": {"isomer_shift_mm_per_s": 0.56, "quadrupole_coupling_mm_per_s": 5.35, "Vzz_1e21_V_per_m2": 12.1, "asymmetry": 0.74, "Vzz_axis": "towards a neighbouring O"}, "Gd2": {"isomer_shift_mm_per_s": 0.56, "quadrupole_coupling_mm_per_s": 8.69, "Vzz_1e21_V_per_m2": 19.7, "asymmetry": 0.83, "Vzz_axis": "at 81° to its shortest bond (to O)"}, "Gd3": {"isomer_shift_mm_per_s": 0.51, "quadrupole_coupling_mm_per_s": -9.85, "Vzz_1e21_V_per_m2": -22.4, "asymmetry": 0.52, "Vzz_axis": "towards a neighbouring O"}}, "mean_isomer_shift_mm_per_s": 0.54}, "ground_state": {"method": "r²SCAN", "program": "dft", "energy_above_hull_meV_per_atom": 0, "magnetic_order": "ferrimagnetic", "kind_of_order_is_decided_in_this_method": false}, "notes_on_the_results": {"notes": ["No hyperfine field is given, since in our tests at Eu and Gd its contact part was 3 to 8 times the whole measured field.", "The remaining notes are on the crystal's structure and ground state.", "The magnetic order is undecided, since the lowest states are too close to rank with confidence. Its opposed Gd moments are equal, as in an antiferromagnet, and it counts as ferrimagnetic only because no symmetry relates their sites.", "The gap depends on the order: in r²SCAN and on the same k-points, another state, with a net moment of 7.0 μB per formula unit, has a gap that is 0.06 eV narrower."]}, "run_times": {"this_property": ["r²SCAN single point with electric field gradients (22 atoms, 144 k-points, spin-polarised): 2.1 min on 16 vCPUs (AMD EPYC)."]}}